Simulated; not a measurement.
{"material": "amorphous In₃₇Ga₃₅Sn₂₈ oxide", "family": "amorphous oxide semiconductors", "design": {"base": "In", "second": "Ga", "second_percent": 35, "third": "Sn", "third_percent": 28, "fourth": null, "fourth_percent": 0}, "nominal_atomic_percent": {"Ga": 13.26, "In": 14.02, "O": 62.12, "Sn": 10.61}, "method": "The learned potential PET-MAD-S 1.6 cooled 6 melts of about 102 atoms (starting temperature 3300 to 4000 K) at 75 to 220 K/ps, with its pressure corrected to DFT's, to 45% of their starting temperature, and then to 300 K in a few ps. r²SCAN+rVV10 then relaxed each glass's atoms and volume at 0 K. Springs kept the hot anions from pairing. So fast a quench leaves more disorder than a real glass has, and the composition may really crystallise or unmix. VASP then calculated the cells in r²SCAN+rVV10 at one k-point, without spin. A cell counts as relaxed if no force is over 0.15 eV/Å. A learned potential proposes how the ions follow a strain or a field, and directions in which it slides are pinned. That can leave one cell's modulus a fifth too high. The moduli are Voigt's averages, an upper bound. Neighbours are counted within 1.32 times the cation's usual distance to its three nearest anions, and their means are over the cations. The mean bond length averages each kind of bond's median. The formation energy is from the elements' crystals and molecules, whose runs had their own cutoff and k-meshes, with no correction. The electrons' responses are plain r²SCAN's. ε∞ is from our DFT code, by perturbation theory on a 3×3×3 mesh, with the cells as VASP had relaxed them. The ions' part of κ is VASP's, with Born charges from a finite field at one k-point. The spectrum is VASP's, of independent electrons on a 3×3×3 mesh, with the empty bands raised by HSE06's shift. Tauc's line is fitted where α is 30,000 to 200,000 per cm, and no gap is given where it ends well below the cells' lowest transitions. The index is at 633 nm, from our DFT code's ε∞, with that spectrum's dispersion.", "check_against_measurements": {"summary": "Against measurements on dense films and bulk glasses of oxides and oxynitrides, this method's mean error, and its root-mean-square error in a change, were: density 1% low and 5% (45 cases); Young's modulus 18% low and 21% (29 cases); index 1% high and 3% (34 cases); dielectric constant κ 3% low and 37% (76 cases); Tauc gap 13% low and 23% (31 cases, and 1 with no value). Over amorphous materials of all sorts, they were 1% high and 2% for 50 bond lengths, and 1% high and 13% for 53 coordination numbers. No formation energy or thermal conductivity was compared. Those cases had ε∞ from VASP's finite field at one k-point, so the index and κ with our DFT code's ε∞ haven't been compared with measurements.", "properties": {"density": {"bar": "met", "least_change_taken_as_resolved": "12%"}, "Young's modulus": {"bar": "missed, with an error in a change of 21% (23% among films), against a bar of 11% and 64% for predicting no change", "least_change_taken_as_resolved": "26%"}, "refractive index": {"bar": "missed, with an error in a change of 4.1% among films, against a bar of 3.5% and 19% for predicting no change", "least_change_taken_as_resolved": "7%"}, "dielectric constant κ": {"bar": "missed, with an error in a change of 37% (45% among films), against a bar of 15% and 90% for predicting no change", "least_change_taken_as_resolved": "57%"}, "mean bond length": {"bar": "missed, with an error in a change of 2.7% among films, against a bar of 2% and 22% for predicting no change", "least_change_taken_as_resolved": "4%"}, "mean coordination number": {"bar": "missed, with an error in a change of 13% (15% among films), against a bar of 10% and 69% for predicting no change", "least_change_taken_as_resolved": "17%"}}}, "density_g_per_cm3": {"mean": 6.327, "standard_error": 0.059, "cells": 6}, "youngs_modulus_gpa": {"mean": 114.598, "standard_error": 3.26, "cells": 6}, "refractive_index": {"mean": 2.094, "standard_error": 0.02, "cells": 4}, "static_dielectric_constant": {"mean": 14.465, "standard_error": 0.986, "cells": 4}, "mean_coordination": {"mean": 5.408, "standard_error": 0.07, "cells": 6}, "mean_bond_length_angstrom": {"mean": 2.053, "standard_error": 0.006, "cells": 6}, "formation_energy_ev_per_atom": {"mean": -1.841, "standard_error": 0.003, "cells": 6}, "reuss_lower_bound_on_youngs_modulus_gpa": 106.145, "neighbours": {"Ga": {"O": {"number": 4.707, "median_distance_angstrom": 1.901}}, "In": {"O": {"number": 5.767, "median_distance_angstrom": 2.164}}, "O": {"Ga": {"number": 1.01, "median_distance_angstrom": 1.901}, "In": {"number": 1.298, "median_distance_angstrom": 2.164}, "Sn": {"number": 0.99, "median_distance_angstrom": 2.063}}, "Sn": {"O": {"number": 5.815, "median_distance_angstrom": 2.063}}}, "notes_on_the_results": {"remarks": ["1 of the 6 melts showed Bragg peaks at first, and ended amorphous only when cooled again, faster.", "HSE06's highest filled and lowest empty levels at Γ, which may be a defect's, lie 2.20, 2.51, 2.60, 2.39 eV apart in the cells. It puts the six levels on each side of the gap 1.12 eV further apart, on average, than r²SCAN does.", "No Tauc gap is given, since the fitted line ends below the cells' lowest transitions.", "The cells' own indices are 2.149, 2.092, 2.055, 2.078, and those cells' mean density is 6.300 g/cm³."]}, "run_times": ["r²SCAN response to a field in our DFT code, 4 runs (100 to 103 atoms): 28 to 32 s each on one H100."]}